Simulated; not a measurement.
{"formula": "GaGeMoO6", "space_group": "P4_2nm", "property": "infrared spectrum", "method": {"name": "r²SCAN+U (U = 2.7 eV on Mo), from the harmonic vibrations at Γ and the Born charges, with those charges from Berry phases, and with the electronic permittivity in HSE06", "program": "dft", "known_error": "In our tests of r²SCAN on 200 measured infrared and Raman lines of 41 crystals, half of the frequencies were within 1.6% and nine in ten within 7%, soft ones worst, but no intensity was compared with a measurement; none of those tests was on a magnet."}, "notes": ["In our tests HSE06's electronic permittivity was 5% below the measured one in MnO, and 7 to 25% below PBEsol+U's in four oxides.", "By symmetry, the optical modes are 3B1 + 9B2, seen in Raman spectra alone; 8A1 + 14E, seen in both Raman and infrared spectra; and 3A2, seen in neither.", "Only a few kinds of bond are examined in naming a mode's motion, so it may also stretch others.", "The lines are at their harmonic, transverse frequencies. Stability away from Γ wasn't calculated. Intensities are areas, averaged over directions and for a mole of the formula as it's written. A relative one has the largest as 100, and is null where symmetry forbids the line. Brackets give the direction of the field that is absorbed. Only the main shares of the kinetic energy are given.", "The remaining notes are on the crystal's structure and ground state.", "The gap in r²SCAN+U may be too narrow, but a U on Mo or W can also open a gap in a crystal that is really a metal.", "r²SCAN+U can choose the wrong magnetic order, or give one to a crystal that really has none.", "A U can give moments to a compound with one d electron that really has none, as it does the metal SrVO₃, and VO₂, whose ions really pair."], "structure": {"cell": {"a": 4.493, "c": 9.019}, "sites": [["Ga", "2a", 0, 0, 0], ["Ge", "2a", 0, 0, 0.3344], ["Mo", "2a", 0, 0, 0.6669], ["O", "4c", 0.1924, 0.1924, 0.4959], ["O", "4c", 0.1955, 0.1955, 0.1739], ["O", "4c", 0.203, 0.203, 0.8348]], "relaxed_in": "r²SCAN+U (U = 2.7 eV on Mo)", "starting_structure": "a calculated one from the Alexandria database"}, "values": {"infrared_active_lines": 22, "strongest_line_cm-1": 409, "its_intensity_km_per_mol": 3441, "total_intensity_km_per_mol": 11594, "highest_polar_longitudinal_frequency_cm-1": 812, "lines": [{"frequency_cm-1": 120, "symmetry": "E (⊥ c)", "relative_intensity": 3, "raman_active": true, "kinetic_energy": "Mo 58%, Ga 20%, Ge 18%"}, {"frequency_cm-1": 147, "symmetry": "E (⊥ c)", "relative_intensity": 0, "raman_active": true, "kinetic_energy": "Ga 53%, Ge 38%"}, {"frequency_cm-1": 162, "symmetry": "B1", "relative_intensity": null, "raman_active": true, "kinetic_energy": "O 100%"}, {"frequency_cm-1": 174, "symmetry": "B2", "relative_intensity": null, "raman_active": true, "kinetic_energy": "Ga 38%, Mo 29%, Ge 26%"}, {"frequency_cm-1": 234, "symmetry": "E (⊥ c)", "relative_intensity": 42, "raman_active": true, "kinetic_energy": "Ga 59%, O 36%"}, {"frequency_cm-1": 241, "symmetry": "A2", "relative_intensity": null, "raman_active": false, "kinetic_energy": "O 100%"}, {"frequency_cm-1": 261, "symmetry": "E (⊥ c)", "relative_intensity": 52, "raman_active": true, "kinetic_energy": "O 47%, Ge 32%, Ga 15%"}, {"frequency_cm-1": 282, "symmetry": "E (⊥ c)", "relative_intensity": 13, "raman_active": true, "kinetic_energy": "Mo 57%, Ge 22%, O 20%"}, {"frequency_cm-1": 284, "symmetry": "B2", "relative_intensity": null, "raman_active": true, "kinetic_energy": "Ga 45%, Mo 36%, O 17%"}, {"frequency_cm-1": 285, "symmetry": "A2", "relative_intensity": null, "raman_active": false, "kinetic_energy": "O 100%"}, {"frequency_cm-1": 292, "symmetry": "A1 (∥ c)", "relative_intensity": 4, "raman_active": true, "kinetic_energy": "Ga 75%, Ge 15%"}, {"frequency_cm-1": 292, "symmetry": "B2", "relative_intensity": null, "raman_active": true, "kinetic_energy": "Ge 55%, O 23%"}, {"frequency_cm-1": 322, "symmetry": "E (⊥ c)", "relative_intensity": 15, "raman_active": true, "kinetic_energy": "O 71%, Ge 27%"}, {"frequency_cm-1": 325, "symmetry": "E (⊥ c)", "relative_intensity": 7, "raman_active": true, "kinetic_energy": "O 38%, Mo 24%, Ga 22%"}, {"frequency_cm-1": 340, "symmetry": "E (⊥ c)", "relative_intensity": 0, "raman_active": true, "kinetic_energy": "O 69%, Ge 16%"}, {"frequency_cm-1": 346, "symmetry": "A1 (∥ c)", "relative_intensity": 2, "raman_active": true, "kinetic_energy": "Ge 52%, Mo 42%"}, {"frequency_cm-1": 389, "symmetry": "B1", "relative_intensity": null, "raman_active": true, "kinetic_energy": "O 100%"}, {"frequency_cm-1": 409, "symmetry": "A1 (∥ c)", "relative_intensity": 100, "raman_active": true, "kinetic_energy": "O 67%, Mo 23%", "motion": "stretches Mo–O and Ge–O"}, {"frequency_cm-1": 426, "symmetry": "B1", "relative_intensity": null, "raman_active": true, "kinetic_energy": "O 100%"}, {"frequency_cm-1": 459, "symmetry": "E (⊥ c)", "relative_intensity": 2, "raman_active": true, "kinetic_energy": "O 99%"}, {"frequency_cm-1": 461, "symmetry": "A2", "relative_intensity": null, "raman_active": false, "kinetic_energy": "O 100%"}, {"frequency_cm-1": 494, "symmetry": "E (⊥ c)", "relative_intensity": 27, "raman_active": true, "kinetic_energy": "O 98%", "motion": "stretches Ge–O and Mo–O"}, {"frequency_cm-1": 517, "symmetry": "E (⊥ c)", "relative_intensity": 0, "raman_active": true, "kinetic_energy": "O 94%"}, {"frequency_cm-1": 521, "symmetry": "B2", "relative_intensity": null, "raman_active": true, "kinetic_energy": "O 92%"}, {"frequency_cm-1": 533, "symmetry": "E (⊥ c)", "relative_intensity": 8, "raman_active": true, "kinetic_energy": "O 96%", "motion": "stretches Ge–O"}, {"frequency_cm-1": 548, "symmetry": "A1 (∥ c)", "relative_intensity": 6, "raman_active": true, "kinetic_energy": "O 99%"}, {"frequency_cm-1": 566, "symmetry": "A1 (∥ c)", "relative_intensity": 0, "raman_active": true, "kinetic_energy": "O 99%", "motion": "stretches Ge–O"}, {"frequency_cm-1": 598, "symmetry": "B2", "relative_intensity": null, "raman_active": true, "kinetic_energy": "O 96%", "motion": "stretches Ge–O"}, {"frequency_cm-1": 619, "symmetry": "E (⊥ c)", "relative_intensity": 53, "raman_active": true, "kinetic_energy": "O 91%", "motion": "stretches Mo–O and Ge–O"}, {"frequency_cm-1": 639, "symmetry": "E (⊥ c)", "relative_intensity": 0, "raman_active": true, "kinetic_energy": "O 98%", "motion": "stretches Mo–O"}, {"frequency_cm-1": 652, "symmetry": "A1 (∥ c)", "relative_intensity": 0, "raman_active": true, "kinetic_energy": "O 100%", "motion": "stretches Mo–O"}, {"frequency_cm-1": 665, "symmetry": "B2", "relative_intensity": null, "raman_active": true, "kinetic_energy": "O 95%", "motion": "stretches Ge–O"}, {"frequency_cm-1": 677, "symmetry": "B2", "relative_intensity": null, "raman_active": true, "kinetic_energy": "O 86%", "motion": "stretches Mo–O"}, {"frequency_cm-1": 729, "symmetry": "A1 (∥ c)", "relative_intensity": 2, "raman_active": true, "kinetic_energy": "O 99%", "motion": "stretches Ge–O"}, {"frequency_cm-1": 734, "symmetry": "B2", "relative_intensity": null, "raman_active": true, "kinetic_energy": "O 85%", "motion": "stretches Mo–O"}, {"frequency_cm-1": 809, "symmetry": "A1 (∥ c)", "relative_intensity": 0, "raman_active": true, "kinetic_energy": "O 100%", "motion": "stretches Mo–O"}, {"frequency_cm-1": 834, "symmetry": "B2", "relative_intensity": null, "raman_active": true, "kinetic_energy": "O 100%", "motion": "stretches Mo–O and Ge–O"}]}, "ground_state": {"method": "r²SCAN+U", "program": "dft", "energy_above_hull_meV_per_atom": 6, "magnetic_order": "antiferromagnetic"}, "notes_on_the_results": {"notes": ["The Born charges, as means over directions and each element's atoms, are 3.69 for Ga, 4.72 for Ge, 6.74 for Mo and −2.53 for O. A line's dipole needn't follow from the mean Born charges, since their principal values run from 5.13 to 7.93 for Mo and from −4.91 to −1.38 for O."]}, "run_times": {"this_property": ["r²SCAN+U finite-difference Γ-point phonons with their ground state (18 atoms, 72 k-points, spin-polarised): 4.3 min on 16 vCPUs (AMD EPYC).", "r²SCAN+U single point with Berry-phase polarisation, 22 runs (18 atoms, 196 k-points, spin-polarised): 10 to 54 s each on 16 vCPUs, summing to 7.9 min.", "HSE06 single point (18 atoms, 32 k-points, spin-polarised): 65 s on 16 vCPUs (AMD EPYC).", "HSE06 DFPT permittivity and Born charges with their ground state (18 atoms, 32 k-points, spin-polarised): 4.6 min on 32 vCPUs (AMD EPYC).", "Together these used 6.0 vCPU-hours."]}}